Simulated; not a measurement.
{"formula": "BaSe2", "space_group": "C2/m", "property": "electric field gradients and quadrupole couplings", "method": {"name": "r²SCAN+rVV10", "program": "dft", "known_error": "In our tests on 74 crystals, 83 quadrupole couplings of various elements lay typically 10% from the measured ones, and within 25% four times in five, though small ones can be far off."}, "notes": ["The gradients are for atoms at rest. Vzz is the tensor's principal value of largest size. A coupling is the size of eQVzz/h, for the isotope's tabulated quadrupole moment Q (Stone, IAEA, INDC(NDS)-0833, 2021)."], "caution": "The crystal's structure or ground state is in some doubt; see the notes after the results.", "structure": {"cell": {"a": 6.373, "b": 6.24, "c": 5.275, "beta": 114.93}, "sites": [["Ba", "2a", 0, 0, 0], ["Se", "4i", 0.4358, 0, 0.7467]], "relaxed_in": "r²SCAN+rVV10", "starting_structure": "a calculated one from the Alexandria database"}, "values": {"sites": {"Ba": {"Vzz_1e21_V_per_m2": 6.55, "asymmetry": 0.07, "Vzz_axis": "at 81° to its shortest bond (to Se)", "isotope": "137Ba", "quadrupole_coupling_size_MHz": 37.4, "highest_NQR_line_MHz": 18.7}, "Se": {"Vzz_1e21_V_per_m2": 55.9, "asymmetry": 0.15}}}, "ground_state": {"method": "r²SCAN+rVV10", "program": "dft", "energy_above_hull_meV_per_atom": 45, "magnetic_order": "none"}, "notes_on_the_results": {"notes": ["The remaining notes are on the crystal's structure and ground state.", "The crystal's relaxation began in space group P-1 with 3 atoms in the primitive cell, and ended within 0.03 Å of the higher symmetry of space group C2/m.", "Another structure of this formula, a measured one (COD 7221479) in space group C2/c, lies 35 meV per atom below the crystal.", "At its size, the gap in r²SCAN+rVV10 is typically 20 to 40% too narrow, by our tests, and can be under half the real one."]}, "run_times": {"this_property": ["r²SCAN+rVV10 single point with electric field gradients (3 atoms, 432 k-points): 18 s on 4 vCPUs (AMD EPYC)."]}}